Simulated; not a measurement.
{"material": "amorphous SiO₂/largely crystalline HfO₂ with an oxide layer of Mo", "family": "dipole layers between amorphous silica and largely crystalline hafnia", "design": {"dopant": "Mo", "codopant": null, "share": 50}, "added_cations_1e14_per_cm2": {"Mo": 7.26}, "method": "Learned potentials made this structure. NEP89 quenched the two films, and PET-MAD relaxed them, and then, with every mass set to 25 u, melted the middle of the stack at 5000 K, held it at 3200 K for 4.5 ps, cooled it to 1400 K in 9 ps and then to 100 K, and relaxed it. r²SCAN at 500 eV (PAW, Γ point, dipole correction) then relaxed it for up to 12 steps, towards 0.12 eV/Å. Atoms tagged 0 stayed where the potentials put them, and those tagged 2 moved as one body. The undoped stacks' and crystalline oxides' values were calculated beforehand in the DFT code, with the same PAW files. A threshold shift is the vacuum step of a blank, which is the same stack with a layer of HfO₂, less this stack's.", "check_against_measurements": "This method missed its check: for six elements, differences between mean shifts were 0.32 V off, where 0.25 was allowed and predicting no change gives 0.44. That supports a large change's direction, and not its size. The other quantities are unchecked. No measured shift was compared for Mo.", "limits": "There is no silicon channel, gate metal or fixed charge, and the layer was put at the interface by hand. The potentials have no explicit long-range electrostatics. PET-MAD's energies favour large dipoles more than r²SCAN's do, so it probably exaggerates differences between layers. The slab's free faces can set its gap. The melt's height is fixed by an assumed volume for each oxide, which the added thickness mostly repeats.", "note": "This is one small glass. Its step scatters from glass to glass by 0.6 to 1.2 V, depending on the layer, so only the mean of many is a prediction. A state's shares are as the DFT code divides it among the atoms, and another division would give other shares.", "zero_of_the_shifts": "The blank only adds HfO₂ to HfO₂, which should shift nothing, yet its vacuum step lies 0.26 ± 0.05 V from that of the stack with no layer, for an unknown cause. So the zero of these shifts is unsure by about that much, and those from the blank were mostly more negative than the measured ones. This layer's mean shift is negative from the blank and positive from the stack with no layer, so the calculation doesn't show which way it moves a threshold.", "threshold_shift_of_all_cells_V": {"mean": -0.252, "standard_error": 0.083, "cells": 124, "mean_from_the_stack_with_no_layer": 0.008}, "r2SCAN": {"vacuum_step_hafnia_less_silica_eV": -0.405, "slab_gap_eV": 1.613, "highest_filled_state_shares": {"O": 0.94, "Si": 0.0, "Hf": 0.06, "Mo": 0.0}, "lowest_empty_state_shares": {"O": 0.39, "Si": 0.02, "Hf": 0.0, "Mo": 0.59}, "threshold_shift_V": -1.222, "largest_force_left_eV_per_angstrom": 0.132, "dopants": {"Mo": {"effective_coordination_number": 4.08, "oxygen_bond_angstrom": 1.794, "share_of_its_oxygens_on_Si": 0.19, "share_of_its_oxygens_on_Hf": 0.35}}, "Si_O_Si_bridges": 45, "oxygens_on_one_Si": 6, "O_O_bonds": 0}, "structure_from_the_learned_potentials": {"cell_angstrom": [10.5, 10.5, 31.0], "elements": "O O O Si O Si Si Si O O O O O O Si O Si Si O O O O O O Si O Si O O Si Si Si O Si O O O Si Si O O O O O O O O Si O O O Si O Si O O O O O O Si O Si O Si O Si O Si O Si O O O O O O O Hf O O O O O O Hf Hf Hf O Hf O Hf O O Hf O O O O O O O O O O Hf O O Hf O O O O Hf O Hf Hf O O O O Hf O Hf O O Hf O O O Hf Hf O O Hf Hf Hf Hf O Hf Hf O O Hf O Mo Mo O O O O O O Mo O O O O Mo O O O Mo O O Mo Mo O O O O O O O Mo O", "tags": "10100011111111100111100011000101010111110011101110101110000000100111000011211211212212221111122212121121122211221111222221211221111121222221222111111111111111111111111111111111", "positions_angstrom": [[6.62, 7.813, 11.301], [4.009, 0.845, 5.837], [1.015, 2.93, 14.857], [4.506, 9.771, 5.952], [3.148, 3.468, 6.304], [2.521, 4.906, 6.9], [3.401, 5.02, 9.891], [9.305, 2.948, 9.296], [7.672, 10.445, 11.485], [9.666, 5.323, 10.912], [6.546, 3.929, 14.693], [0.895, 9.383, 12.502], [1.878, 5.173, 10.462], [0.659, 6.863, 12.874], [6.604, 1.143, 11.743], [4.399, 2.02, 8.197], [7.486, 9.611, 6.143], [4.484, 2.123, 9.803], [5.31, 0.36, 12.328], [3.556, 0.938, 10.437], [9.018, 8.288, 12.251], [7.993, 0.663, 6.002], [10.472, 0.589, 6.386], [8.596, 8.468, 5.729], [7.896, 8.853, 11.228], [7.054, 5.562, 10.066], [9.773, 7.464, 6.285], [3.448, 8.718, 5.24], [9.188, 4.302, 8.414], [4.408, 10.241, 11.125], [3.411, 1.947, 6.899], [8.125, 4.764, 10.948], [0.634, 7.739, 5.395], [0.106, 4.015, 14.02], [2.069, 1.305, 7.557], [3.419, 9.261, 11.936], [9.885, 0.547, 15.637], [0.1, 8.082, 11.963], [0.544, 4.412, 10.969], [8.231, 3.198, 10.478], [2.666, 6.396, 6.192], [0.243, 10.16, 8.782], [8.594, 8.799, 9.756], [3.923, 3.546, 10.29], [0.702, 4.005, 12.529], [9.349, 5.873, 6.212], [5.417, 9.71, 9.935], [2.366, 9.382, 13.159], [0.429, 7.976, 10.376], [8.902, 1.745, 8.28], [5.996, 1.91, 10.414], [9.834, 4.478, 6.925], [4.457, 6.05, 10.621], [7.595, 3.555, 13.508], [0.265, 3.066, 10.04], [1.863, 9.152, 7.081], [10.144, 7.732, 7.861], [6.03, 9.548, 5.37], [9.42, 3.087, 6.12], [0.948, 4.583, 7.074], [9.185, 1.55, 6.68], [3.348, 5.159, 8.258], [5.927, 6.704, 10.296], [7.209, 9.273, 7.706], [2.166, 7.961, 5.966], [7.173, 2.144, 12.87], [10.106, 8.691, 9.171], [7.541, 4.766, 12.454], [1.078, 0.036, 7.442], [4.611, 9.432, 7.549], [5.838, 8.989, 8.504], [5.655, 7.423, 8.892], [0.948, 1.856, 19.877], [0.785, 9.551, 20.125], [1.663, 4.299, 25.707], [0.539, 4.232, 21.865], [8.233, 0.805, 21.779], [4.102, 0.79, 25.757], [9.741, 0.67, 20.421], [8.266, 4.288, 21.845], [1.698, 2.552, 23.75], [0.2, 3.869, 18.463], [1.662, 0.799, 25.704], [6.915, 7.794, 25.708], [0.523, 0.8, 22.135], [5.54, 4.293, 24.234], [0.291, 4.296, 24.232], [8.208, 6.042, 25.332], [2.684, 4.234, 17.436], [7.174, 2.535, 21.548], [4.968, 1.924, 15.984], [1.965, 5.962, 21.541], [6.02, 7.777, 22.002], [4.105, 4.292, 25.758], [5.539, 0.791, 24.235], [9.352, 0.795, 25.76], [5.825, 5.815, 20.156], [1.7, 9.544, 23.75], [3.103, 4.187, 21.939], [9.355, 4.294, 25.757], [5.44, 9.538, 20.156], [8.623, 9.196, 20.679], [9.671, 2.547, 23.942], [8.229, 5.056, 18.547], [3.685, 4.696, 14.902], [8.206, 9.542, 25.333], [9.676, 9.547, 23.944], [4.423, 2.542, 23.944], [6.873, 9.764, 21.641], [8.662, 6.457, 20.668], [6.95, 6.044, 23.748], [9.674, 6.044, 23.938], [0.57, 7.754, 22.098], [4.563, 4.179, 20.457], [6.625, 7.621, 18.567], [9.633, 4.52, 20.312], [8.205, 2.544, 25.334], [4.424, 9.541, 23.942], [6.951, 9.538, 23.751], [6.914, 4.296, 25.704], [1.664, 7.793, 25.701], [8.249, 0.398, 17.037], [1.7, 6.041, 23.745], [10.098, 7.894, 20.249], [3.903, 8.387, 18.564], [4.425, 6.042, 23.941], [0.288, 0.798, 24.234], [3.367, 5.896, 20.034], [3.075, 0.76, 21.614], [5.757, 4.27, 22.17], [2.012, 9.628, 21.702], [2.019, 2.418, 21.598], [9.356, 7.792, 25.754], [5.818, 0.875, 22.177], [0.291, 7.793, 24.229], [5.543, 7.791, 24.234], [2.955, 6.041, 25.33], [2.954, 2.543, 25.333], [4.104, 7.791, 25.758], [7.065, 5.907, 21.712], [2.956, 9.54, 25.332], [6.948, 2.542, 23.752], [6.911, 0.793, 25.704], [4.649, 7.512, 20.206], [5.946, 2.813, 20.038], [1.098, 7.052, 14.761], [6.089, 3.133, 16.295], [7.622, 2.368, 16.802], [0.239, 5.372, 14.859], [2.561, 8.102, 14.14], [7.487, 6.618, 16.185], [10.421, 1.234, 13.128], [8.926, 2.582, 20.199], [6.162, 8.15, 15.766], [0.004, 8.17, 15.326], [3.013, 3.032, 19.712], [6.525, 0.245, 18.081], [3.748, 0.698, 18.418], [0.686, 1.142, 14.604], [1.496, 1.72, 17.095], [5.3, 4.39, 17.293], [0.622, 6.08, 20.051], [4.879, 9.964, 18.348], [5.012, 9.391, 16.443], [9.407, 0.274, 18.485], [3.63, 5.41, 16.418], [1.617, 2.836, 18.388], [5.972, 8.18, 14.108], [9.466, 7.604, 18.214], [2.154, 6.585, 16.22], [9.081, 3.492, 14.125], [3.148, 7.925, 21.531], [7.632, 9.21, 16.102], [2.252, 0.184, 14.184], [7.969, 6.682, 17.929], [4.869, 6.772, 16.332]]}, "structure_after_r2SCAN": {"cell_angstrom": [10.5, 10.5, 31.0], "elements": "O O O Si O Si Si Si O O O O O O Si O Si Si O O O O O O Si O Si O O Si Si Si O Si O O O Si Si O O O O O O O O Si O O O Si O Si O O O O O O Si O Si O Si O Si O Si O Si O O O O O O O Hf O O O O O O Hf Hf Hf O Hf O Hf O O Hf O O O O O O O O O O Hf O O Hf O O O O Hf O Hf Hf O O O O Hf O Hf O O Hf O O O Hf Hf O O Hf Hf Hf Hf O Hf Hf O O Hf O Mo Mo O O O O O O Mo O O O O Mo O O O Mo O O Mo Mo O O O O O O O Mo O", "tags": "10100011111111100111100011000101010111110011101110101110000000100111000011211211212212221111122212121121122211221111222221211221111121222221222111111111111111111111111111111111", "positions_angstrom": [[6.618, 7.83, 11.296], [4.009, 0.845, 5.837], [1.207, 2.698, 14.913], [4.506, 9.771, 5.952], [3.148, 3.468, 6.304], [2.521, 4.906, 6.9], [3.414, 5.001, 9.889], [9.303, 2.947, 9.296], [7.693, 10.392, 11.479], [9.709, 5.208, 11.031], [6.914, 3.536, 14.936], [1.011, 9.174, 12.554], [1.891, 5.138, 10.459], [0.657, 6.691, 12.848], [6.601, 1.067, 11.73], [4.399, 2.02, 8.197], [7.486, 9.611, 6.143], [4.484, 2.098, 9.806], [5.305, 0.28, 12.306], [3.554, 0.908, 10.431], [9.061, 8.227, 12.244], [7.993, 0.663, 6.002], [10.472, 0.589, 6.386], [8.596, 8.468, 5.729], [7.935, 8.81, 11.23], [7.104, 5.564, 10.194], [9.773, 7.464, 6.285], [3.448, 8.718, 5.24], [9.188, 4.302, 8.414], [4.414, 10.194, 11.084], [3.411, 1.947, 6.899], [8.148, 4.701, 11.062], [0.634, 7.739, 5.395], [0.3, 3.702, 13.992], [2.069, 1.305, 7.557], [3.478, 9.103, 11.789], [10.205, 0.1, 15.594], [0.138, 7.949, 11.974], [0.603, 4.315, 11.0], [8.228, 3.172, 10.48], [2.666, 6.396, 6.192], [0.243, 10.16, 8.782], [8.616, 8.758, 9.754], [3.932, 3.526, 10.282], [0.92, 3.805, 12.504], [9.349, 5.873, 6.212], [5.453, 9.73, 9.903], [2.527, 9.114, 13.1], [0.452, 7.929, 10.37], [8.902, 1.745, 8.28], [5.989, 1.869, 10.422], [9.834, 4.478, 6.925], [4.48, 6.025, 10.604], [7.749, 3.348, 13.566], [0.274, 3.025, 10.015], [1.863, 9.152, 7.081], [10.144, 7.732, 7.861], [6.03, 9.548, 5.37], [9.42, 3.087, 6.12], [0.948, 4.583, 7.074], [9.185, 1.55, 6.68], [3.348, 5.159, 8.258], [5.947, 6.699, 10.307], [7.209, 9.273, 7.706], [2.166, 7.961, 5.966], [7.196, 2.025, 12.857], [10.13, 8.676, 9.182], [7.598, 4.62, 12.582], [1.078, 0.036, 7.442], [4.611, 9.432, 7.549], [5.838, 8.989, 8.504], [5.655, 7.423, 8.892], [1.386, 0.928, 19.697], [1.193, 8.686, 20.042], [2.09, 3.423, 25.628], [0.97, 3.344, 21.783], [8.654, -0.076, 21.699], [4.529, -0.086, 25.678], [10.144, -0.219, 20.328], [8.685, 3.435, 21.772], [2.125, 1.676, 23.671], [0.581, 3.0, 18.407], [2.089, -0.077, 25.624], [7.342, 6.917, 25.629], [0.946, -0.058, 22.036], [5.967, 3.417, 24.155], [0.718, 3.42, 24.153], [8.635, 5.166, 25.253], [2.923, 3.653, 17.444], [7.603, 1.66, 21.487], [5.487, 1.157, 15.712], [2.401, 5.07, 21.468], [6.438, 6.904, 21.908], [4.532, 3.416, 25.679], [5.966, -0.085, 24.156], [9.779, -0.081, 25.68], [6.254, 4.954, 20.052], [2.127, 8.668, 23.67], [3.541, 3.276, 21.819], [9.782, 3.418, 25.678], [5.85, 8.704, 20.061], [9.046, 8.318, 20.616], [10.098, 1.671, 23.863], [8.635, 4.181, 18.48], [4.141, 3.681, 14.942], [8.633, 8.666, 25.254], [10.103, 8.671, 23.865], [4.85, 1.666, 23.865], [7.29, 8.892, 21.571], [9.051, 5.603, 20.558], [7.377, 5.168, 23.669], [10.101, 5.168, 23.859], [0.993, 6.888, 22.018], [5.015, 3.304, 20.317], [7.058, 6.832, 18.507], [10.041, 3.659, 20.26], [8.632, 1.668, 25.255], [4.851, 8.665, 23.862], [7.378, 8.662, 23.672], [7.341, 3.42, 25.625], [2.091, 6.916, 25.622], [8.59, -0.374, 16.918], [2.128, 5.164, 23.666], [10.525, 7.023, 20.191], [4.272, 7.519, 18.516], [4.852, 5.166, 23.862], [0.716, -0.079, 24.155], [3.794, 5.042, 19.98], [3.488, -0.106, 21.501], [6.171, 3.408, 22.07], [2.422, 8.76, 21.626], [2.43, 1.541, 21.509], [9.783, 6.916, 25.675], [6.246, -0.0, 22.092], [0.718, 6.917, 24.15], [5.97, 6.915, 24.155], [3.382, 5.165, 25.251], [3.381, 1.667, 25.254], [4.531, 6.915, 25.679], [7.468, 5.035, 21.632], [3.383, 8.664, 25.253], [7.375, 1.666, 23.672], [7.338, -0.084, 25.625], [5.066, 6.648, 20.135], [6.392, 1.922, 19.963], [1.392, 6.665, 14.653], [6.45, 2.388, 16.321], [7.986, 1.614, 16.812], [0.352, 5.102, 14.786], [2.78, 7.737, 13.914], [7.982, 5.836, 16.178], [10.806, 1.01, 13.197], [9.385, 1.712, 20.153], [6.58, 7.253, 15.758], [0.537, 7.777, 15.545], [3.405, 2.214, 19.552], [6.81, -0.567, 17.887], [4.063, -0.186, 18.302], [1.028, 0.849, 14.699], [1.966, 1.087, 16.813], [5.5, 3.364, 17.47], [1.04, 5.199, 19.997], [5.232, 9.108, 18.286], [5.363, 8.428, 16.405], [9.671, -0.606, 18.404], [3.942, 4.61, 16.326], [2.009, 2.007, 18.296], [6.286, 7.169, 14.117], [9.927, 6.732, 18.154], [2.663, 5.884, 15.778], [9.291, 3.156, 13.964], [3.569, 7.068, 21.463], [7.967, 8.456, 15.929], [2.554, -0.139, 14.173], [8.408, 5.84, 17.937], [5.34, 5.781, 16.422]]}, "run_times": ["melt and quench of 2 cells with the learned potential PET-MAD, 64 runs (176 atoms): 2,245 to 7,920 s each on 4 vCPUs (AMD EPYC, Intel Xeon).", "r²SCAN relaxation, 128 runs (176 atoms): 134 to 1,519 s each on 16 vCPUs (AMD EPYC, Intel Xeon).", "HSE06 single point, 4 runs (176 atoms): 613 to 1,022 s each on 16 vCPUs (AMD EPYC, Intel Xeon)."]}